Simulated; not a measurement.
{"formula": "RbKHgCl4", "space_group": "P2_1/m", "property": "spin–orbit splittings at the band edges", "method": {"name": "r²SCAN with spin–orbit coupling", "program": "dft", "known_error": "In our tests on 11 semiconductors with no atom heavier than tellurium, r²SCAN's split-off energies were typically 5% under the measured ones (in Carrier and Wei, arXiv:cond-mat/0403409), while its gaps are usually too narrow, and its spin splittings have had only one test against measurement (Sakano et al., arXiv:1205.3005)."}, "notes": ["The bands, and so the gap, were made self-consistent with spin–orbit coupling, with no atom moved.", "The crystal has an inversion, which with time reversal keeps every level twofold, so no band's spins are split.", "Coordinates of k are in the reciprocal axes of the conventional cell.", "The remaining notes are on the crystal's structure and ground state.", "The gap of a halide in r²SCAN+rVV10 is typically 25 to 35% too narrow, by our tests."], "values": {"r²SCAN_gap_without_the_coupling_eV": 3.26, "r²SCAN_gap_with_the_coupling_eV": 3.25, "valence_top_at": "near k = (0.21, 0, 0.17)", "conduction_bottom_at": "Γ", "valence_spin_splitting_meV": 0, "valence_spin_splitting_coefficient_α_eV_Å": 0, "conduction_spin_splitting_meV": 0, "conduction_spin_splitting_coefficient_α_eV_Å": 0}, "structure": {"cell": {"a": 7.284, "b": 7.045, "c": 8.851, "beta": 107.7}, "sites": [["Rb", "2e", 0.2449, 0.25, 0.0556], ["K", "2e", 0.2228, 0.25, 0.5602], ["Hg", "2e", 0.7572, 0.25, 0.6821], ["Cl", "2e", 0.5547, 0.25, 0.4016], ["Cl", "2e", 0.5774, 0.25, 0.8795], ["Cl", "4f", -0.007, 0.0112, 0.2576]], "relaxed_in": "r²SCAN+rVV10", "starting_structure": "a calculated one from the Alexandria database"}, "ground_state": {"method": "r²SCAN+rVV10", "program": "dft", "energy_above_hull_meV_per_atom": 42, "magnetic_order": "none"}, "notes_on_the_results": {"notes": ["Without the coupling, neither edge is a threefold level that lies clear of the other bands, so no split-off energy is given."]}, "run_times": {"this_property": ["r²SCAN single point (14 atoms, 24 k-points): 23 s on 4 vCPUs (Intel Xeon).", "r²SCAN single point (14 atoms, 96 k-points): 16 s on 16 vCPUs (Intel Xeon).", "r²SCAN single point with band energies (14 atoms, 24 k-points, bands at 73 k-points): 17 s on 16 vCPUs (Intel Xeon).", "r²SCAN single point with band energies (14 atoms, 24 k-points, bands at 5 k-points): 24 s on 4 vCPUs (Intel Xeon).", "r²SCAN+SOC single point with band energies (14 atoms, 24 k-points, with a search for the band edges over many further k-points): 21 s on 16 vCPUs (Intel Xeon).", "Together these used 18 vCPU-minutes."]}}